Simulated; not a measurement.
{"material": "amorphous SiO₂/largely crystalline HfO₂ with an oxide layer of 75% Zr and 25% Ge", "family": "dipole layers between amorphous silica and largely crystalline hafnia", "design": {"dopant": "Zr", "codopant": "Ge", "share": 25}, "added_cations_1e14_per_cm2": {"Ge": 1.81, "Zr": 5.44}, "method": "Learned potentials made this structure. NEP89 quenched the two films, and PET-MAD relaxed them, and then, with every mass set to 25 u, melted the middle of the stack at 5000 K, held it at 3200 K for 4.5 ps, cooled it to 1400 K in 9 ps and then to 100 K, and relaxed it. r²SCAN at 500 eV (PAW, Γ point, dipole correction) then relaxed it for up to 12 steps, towards 0.12 eV/Å. Atoms tagged 0 stayed where the potentials put them, and those tagged 2 moved as one body. The undoped stacks' and crystalline oxides' values were calculated beforehand in the DFT code, with the same PAW files. A threshold shift is the vacuum step of a blank, which is the same stack with a layer of HfO₂, less this stack's.", "check_against_measurements": "This method missed its check: for six elements, differences between mean shifts were 0.32 V off, where 0.25 was allowed and predicting no change gives 0.44. That supports a large change's direction, and not its size. The other quantities are unchecked. No measured shift was compared for Ge. No measured shift was compared for Zr.", "limits": "There is no silicon channel, gate metal or fixed charge, and the layer was put at the interface by hand. The potentials have no explicit long-range electrostatics. PET-MAD's energies favour large dipoles more than r²SCAN's do, so it probably exaggerates differences between layers. The slab's free faces can set its gap. The melt's height is fixed by an assumed volume for each oxide, which the added thickness mostly repeats.", "note": "This is one small glass. Its step scatters from glass to glass by 0.6 to 1.2 V, depending on the layer, so only the mean of many is a prediction. A state's shares are as the DFT code divides it among the atoms, and another division would give other shares.", "zero_of_the_shifts": "The blank only adds HfO₂ to HfO₂, which should shift nothing, yet its vacuum step lies 0.26 ± 0.05 V from that of the stack with no layer, for an unknown cause. So the zero of these shifts is unsure by about that much, and those from the blank were mostly more negative than the measured ones. This layer's mean shift is negative from the blank and positive from the stack with no layer, so the calculation doesn't show which way it moves a threshold.", "threshold_shift_of_all_cells_V": {"mean": -0.097, "standard_error": 0.07, "cells": 127, "mean_from_the_stack_with_no_layer": 0.168}, "r2SCAN": {"vacuum_step_hafnia_less_silica_eV": 0.344, "slab_gap_eV": 2.829, "highest_filled_state_shares": {"O": 0.95, "Si": 0.0, "Hf": 0.04, "Zr": 0.01, "Ge": 0.0}, "lowest_empty_state_shares": {"O": 0.54, "Si": 0.46, "Hf": 0.0, "Zr": 0.0, "Ge": 0.0}, "threshold_shift_V": -1.903, "largest_force_left_eV_per_angstrom": 0.109, "dopants": {"Ge": {"effective_coordination_number": 4.02, "oxygen_bond_angstrom": 1.777, "share_of_its_oxygens_on_Si": 0.29, "share_of_its_oxygens_on_Hf": 0.43}, "Zr": {"effective_coordination_number": 5.05, "oxygen_bond_angstrom": 2.07, "share_of_its_oxygens_on_Si": 0.22, "share_of_its_oxygens_on_Hf": 0.57}}, "Si_O_Si_bridges": 44, "oxygens_on_one_Si": 7, "O_O_bonds": 0}, "structure_from_the_learned_potentials": {"cell_angstrom": [10.5, 10.5, 29.0], "elements": "O O Si O O O O Si Si O O Si O O O Si O O Si Si Si O O Si O O O Si O O Si Si O O O O O Si Si O O O Si Si O O Si O O Si O O O O O O O O O Si O Si Si O O O O Si Si O O Si O Hf O Hf O Hf Hf O O Hf Hf O O O O Hf O O O O O O O Hf O Hf O Hf O Hf O O Hf O O Hf O O O Hf O Hf O O O O O Hf O O O Hf O O O O Hf Hf O Hf Hf Hf O O O Hf O O O O O Hf Zr O Zr O O Ge O O O Zr O O O O Zr O Zr Zr O O O O Ge O", "tags": "011101000101001110010010000011001100010010101110111010100001101011110111112211121121222211222112111112122111222222221111121112121221121222211222111111111111111111111111", "positions_angstrom": [[2.293, 9.936, 7.05], [7.725, 0.558, 9.863], [5.057, 7.878, 11.923], [3.302, 5.338, 10.53], [10.026, 10.475, 7.255], [9.883, 5.863, 12.186], [7.614, 9.796, 5.946], [3.198, 8.731, 6.456], [0.568, 2.601, 8.523], [3.507, 1.014, 12.253], [9.346, 1.275, 5.158], [2.971, 9.977, 12.408], [1.461, 1.271, 8.531], [9.196, 4.045, 5.29], [5.558, 2.599, 11.671], [5.976, 5.977, 9.597], [6.217, 8.549, 12.799], [6.15, 9.936, 8.102], [1.002, 10.329, 7.95], [6.77, 3.637, 11.542], [3.392, 6.002, 7.332], [3.493, 7.612, 7.608], [7.838, 9.657, 14.968], [0.441, 7.893, 5.655], [5.853, 1.203, 6.14], [0.282, 7.858, 7.297], [1.754, 5.787, 7.398], [6.083, 5.442, 6.597], [6.82, 4.563, 12.808], [5.042, 0.444, 10.286], [0.398, 6.431, 8.107], [9.341, 2.633, 6.079], [6.461, 4.622, 10.2], [3.558, 2.681, 10.095], [2.081, 8.043, 5.383], [0.166, 2.857, 6.981], [4.703, 9.292, 5.974], [3.0, 4.08, 9.562], [6.062, 10.117, 6.485], [10.09, 9.16, 5.074], [8.902, 4.872, 14.6], [6.029, 2.026, 8.601], [2.922, 5.89, 12.028], [9.2, 10.286, 5.85], [0.707, 9.506, 9.324], [1.457, 3.81, 9.155], [0.253, 9.777, 10.857], [9.614, 5.577, 7.512], [7.906, 2.043, 14.583], [4.38, 1.694, 11.093], [9.714, 2.415, 9.366], [6.267, 6.156, 8.04], [5.074, 0.148, 14.461], [4.55, 5.86, 6.131], [9.819, 0.556, 11.188], [10.116, 6.56, 5.144], [7.469, 5.895, 5.824], [5.995, 3.833, 6.601], [8.076, 2.392, 7.059], [6.249, 0.562, 9.25], [3.932, 8.966, 11.565], [9.087, 5.544, 5.935], [8.835, 1.594, 10.44], [3.85, 4.76, 8.302], [10.06, 8.388, 11.369], [1.744, 6.979, 11.808], [5.687, 7.262, 10.456], [0.219, 6.902, 11.27], [6.465, 2.39, 7.083], [8.111, 2.768, 11.28], [0.298, 6.479, 9.692], [9.47, 6.112, 13.773], [6.499, 4.599, 20.307], [9.898, 3.339, 18.425], [4.72, 0.539, 21.916], [8.212, 1.8, 23.495], [1.306, 2.331, 18.295], [1.147, 5.967, 19.748], [3.15, 3.294, 18.554], [6.458, 2.952, 23.924], [4.738, 4.673, 18.391], [8.157, 0.693, 19.761], [9.958, 4.386, 22.393], [8.646, 10.118, 18.03], [4.72, 5.788, 21.911], [9.965, 0.51, 23.87], [1.209, 0.544, 21.912], [4.714, 7.048, 23.492], [6.492, 1.919, 19.975], [3.284, 7.194, 19.613], [9.968, 8.201, 23.922], [8.216, 8.516, 22.109], [4.717, 8.515, 22.104], [6.544, 9.942, 20.31], [6.368, 3.457, 16.496], [4.713, 1.8, 23.495], [8.24, 4.685, 18.305], [4.877, 6.04, 19.826], [9.99, 9.902, 20.292], [4.926, 1.672, 16.042], [2.858, 9.885, 20.288], [1.21, 1.801, 23.494], [1.533, 10.026, 11.744], [1.209, 3.268, 22.103], [1.211, 7.051, 23.489], [0.904, 4.997, 17.938], [9.711, 7.203, 19.719], [6.503, 3.389, 18.521], [6.469, 0.51, 23.867], [4.712, 3.262, 22.1], [2.962, 5.759, 23.855], [9.965, 9.638, 22.396], [8.208, 5.794, 21.912], [2.961, 4.381, 22.39], [8.21, 3.267, 22.105], [1.204, 5.792, 21.909], [3.063, 2.862, 16.533], [2.753, 4.652, 20.162], [9.931, 1.929, 19.932], [10.072, 8.813, 18.533], [0.312, 6.805, 14.542], [2.962, 8.198, 23.921], [1.2, 10.117, 18.248], [4.871, 0.597, 19.761], [10.068, 4.656, 20.225], [6.463, 5.759, 23.868], [6.514, 7.042, 19.431], [6.462, 8.2, 23.926], [2.913, 8.842, 18.508], [6.468, 9.634, 22.398], [8.22, 0.543, 21.914], [1.245, 0.903, 19.862], [8.128, 5.978, 19.824], [6.461, 4.385, 22.395], [10.008, 2.48, 16.544], [9.96, 2.952, 23.922], [2.962, 0.509, 23.863], [8.214, 7.048, 23.496], [2.961, 2.95, 23.92], [4.596, 9.759, 18.312], [1.236, 7.486, 18.348], [1.214, 8.518, 22.098], [9.959, 5.76, 23.865], [2.965, 9.634, 22.396], [1.267, 1.478, 16.174], [5.104, 8.288, 15.38], [9.649, 8.671, 14.936], [4.882, 3.052, 14.498], [8.171, 2.146, 18.17], [3.632, 9.313, 15.368], [9.831, 7.857, 16.685], [6.5, 0.714, 16.66], [8.514, 7.41, 13.841], [7.169, 3.78, 14.676], [1.6, 2.325, 14.481], [4.792, 2.075, 18.183], [3.088, 1.874, 20.005], [10.319, 0.024, 15.563], [1.276, 6.538, 16.42], [2.608, 8.224, 16.412], [8.402, 1.005, 16.274], [2.99, 3.744, 14.59], [2.582, 5.403, 15.635], [3.196, 0.336, 16.187], [4.282, 6.609, 12.568], [2.689, 9.365, 13.878], [6.211, 9.302, 14.43], [2.503, 4.621, 12.853]]}, "structure_after_r2SCAN": {"cell_angstrom": [10.5, 10.5, 29.0], "elements": "O O Si O O O O Si Si O O Si O O O Si O O Si Si Si O O Si O O O Si O O Si Si O O O O O Si Si O O O Si Si O O Si O O Si O O O O O O O O O Si O Si Si O O O O Si Si O O Si O Hf O Hf O Hf Hf O O Hf Hf O O O O Hf O O O O O O O Hf O Hf O Hf O Hf O O Hf O O Hf O O O Hf O Hf O O O O O Hf O O O Hf O O O O Hf Hf O Hf Hf Hf O O O Hf O O O O O Hf Zr O Zr O O Ge O O O Zr O O O O Zr O Zr Zr O O O O Ge O", "tags": "011101000101001110010010000011001100010010101110111010100001101011110111112211121121222211222112111112122111222222221111121112121221121222211222111111111111111111111111", "positions_angstrom": [[2.293, 9.936, 7.05], [7.843, 0.519, 9.742], [5.215, 7.866, 11.975], [3.428, 5.17, 10.611], [10.026, 10.475, 7.255], [10.073, 5.806, 12.248], [7.614, 9.796, 5.946], [3.198, 8.731, 6.456], [0.568, 2.601, 8.523], [3.621, 1.011, 12.29], [9.346, 1.275, 5.158], [3.117, 9.961, 12.456], [1.461, 1.271, 8.531], [9.196, 4.045, 5.29], [5.522, 2.766, 11.654], [6.149, 5.996, 9.632], [6.392, 8.501, 12.852], [6.15, 9.936, 8.102], [1.002, 10.329, 7.95], [6.868, 3.633, 11.592], [3.392, 6.002, 7.332], [3.493, 7.612, 7.608], [8.045, 9.547, 15.084], [0.441, 7.893, 5.655], [5.853, 1.203, 6.14], [0.282, 7.858, 7.297], [1.754, 5.787, 7.398], [6.083, 5.442, 6.597], [7.026, 4.489, 12.89], [5.219, 0.468, 10.386], [0.398, 6.431, 8.107], [9.341, 2.633, 6.079], [6.694, 4.662, 10.236], [3.578, 2.565, 10.028], [2.081, 8.043, 5.383], [0.166, 2.857, 6.981], [4.703, 9.292, 5.974], [3.055, 4.009, 9.56], [6.062, 10.117, 6.485], [10.09, 9.16, 5.074], [9.128, 4.766, 14.653], [6.029, 2.026, 8.601], [3.082, 5.803, 12.085], [9.2, 10.286, 5.85], [0.771, 9.487, 9.321], [1.498, 3.785, 9.149], [0.386, 9.734, 10.883], [9.614, 5.577, 7.512], [8.15, 1.931, 14.694], [4.455, 1.711, 11.112], [9.733, 2.435, 9.39], [6.267, 6.156, 8.04], [5.348, 0.143, 14.506], [4.55, 5.86, 6.131], [9.916, 0.503, 11.165], [10.116, 6.56, 5.144], [7.469, 5.895, 5.824], [5.995, 3.833, 6.601], [8.076, 2.392, 7.059], [6.323, 0.565, 9.247], [4.096, 8.963, 11.616], [9.087, 5.544, 5.935], [8.904, 1.532, 10.442], [3.85, 4.76, 8.302], [10.226, 8.337, 11.399], [1.912, 6.888, 11.768], [5.849, 7.277, 10.486], [0.366, 6.844, 11.3], [6.465, 2.39, 7.083], [8.107, 2.619, 11.321], [0.327, 6.453, 9.695], [9.691, 6.028, 13.857], [6.794, 4.443, 20.452], [10.172, 3.194, 18.595], [5.012, 0.39, 22.07], [8.504, 1.652, 23.649], [1.587, 2.191, 18.441], [1.418, 5.82, 19.894], [3.44, 3.142, 18.706], [6.75, 2.803, 24.078], [5.031, 4.517, 18.542], [8.439, 0.54, 19.914], [10.25, 4.237, 22.546], [8.942, 9.992, 18.165], [5.011, 5.64, 22.064], [10.257, 0.361, 24.023], [1.5, 0.395, 22.065], [5.006, 6.899, 23.646], [6.768, 1.776, 20.118], [3.603, 7.045, 19.71], [10.259, 8.052, 24.076], [8.507, 8.368, 22.262], [5.009, 8.366, 22.257], [6.833, 9.8, 20.448], [6.674, 3.302, 16.619], [5.005, 1.652, 23.649], [8.521, 4.532, 18.457], [5.176, 5.884, 19.978], [10.281, 9.75, 20.436], [5.196, 1.562, 16.156], [3.127, 9.718, 20.421], [1.501, 1.652, 23.648], [1.689, 9.99, 11.74], [1.501, 3.119, 22.256], [1.503, 6.903, 23.642], [1.127, 4.875, 18.078], [9.997, 7.051, 19.858], [6.782, 3.243, 18.665], [6.76, 0.362, 24.02], [5.004, 3.114, 22.254], [3.253, 5.61, 24.008], [10.257, 9.489, 22.549], [8.5, 5.645, 22.065], [3.252, 4.233, 22.544], [8.501, 3.118, 22.258], [1.495, 5.643, 22.062], [3.339, 2.75, 16.662], [3.028, 4.504, 20.29], [10.217, 1.781, 20.09], [10.355, 8.68, 18.684], [0.521, 6.704, 14.656], [3.254, 8.05, 24.074], [1.479, 9.985, 18.38], [5.157, 0.448, 19.902], [10.351, 4.503, 20.376], [6.754, 5.61, 24.022], [6.808, 6.883, 19.581], [6.754, 8.052, 24.079], [3.199, 8.703, 18.645], [6.76, 9.485, 22.552], [8.512, 0.394, 22.067], [1.529, 0.756, 20.014], [8.416, 5.824, 19.981], [6.752, 4.237, 22.548], [10.267, 2.349, 16.691], [10.252, 2.804, 24.076], [3.254, 0.36, 24.016], [8.506, 6.9, 23.65], [3.253, 2.801, 24.074], [4.863, 9.637, 18.435], [1.523, 7.352, 18.495], [1.506, 8.369, 22.252], [10.25, 5.611, 24.018], [3.257, 9.485, 22.549], [1.517, 1.36, 16.32], [5.285, 8.232, 15.393], [9.833, 8.549, 15.12], [5.134, 2.997, 14.625], [8.449, 1.994, 18.324], [3.793, 9.205, 15.447], [10.062, 7.693, 16.852], [6.751, 0.59, 16.791], [8.734, 7.325, 13.93], [7.397, 3.662, 14.771], [1.85, 2.228, 14.629], [5.07, 1.925, 18.313], [3.373, 1.723, 20.156], [10.564, -0.11, 15.696], [1.484, 6.417, 16.569], [2.803, 8.124, 16.497], [8.644, 0.908, 16.417], [3.228, 3.661, 14.733], [2.821, 5.303, 15.799], [3.454, 0.225, 16.286], [4.438, 6.573, 12.559], [2.878, 9.355, 13.932], [6.418, 9.265, 14.492], [2.699, 4.603, 13.019]]}, "run_times": ["melt and quench of 2 cells with the learned potential PET-MAD, 64 runs (168 atoms): 2,061 to 4,903 s each on 4 vCPUs (AMD EPYC, Intel Xeon).", "r²SCAN relaxation, 128 runs (168 atoms): 101 to 600 s each on 16 vCPUs (AMD EPYC, Intel Xeon).", "HSE06 single point, 4 runs (168 atoms): 434 to 776 s each on 16 vCPUs (AMD EPYC, Intel Xeon)."]}